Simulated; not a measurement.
{"formula": "CoRuS2", "space_group": "P-4m2", "property": "magnetic ground state among collinear orders", "method": {"name": "r²SCAN+rVV10", "program": "dft", "known_error": "On metals of V to Ni other than oxides and halides in our tests, it told rightly whether a magnet has a net moment or is an antiferromagnet in 82 of 96, made strong magnets' net moments 14% too large on average, and gave moments to 13 of 22 that have no magnetic order. Its competing phases and elements may have used any of our builds. Put on one zero, their energies agreed within 0.13 meV per atom in nine of ten, but about one magnetic run in fifty ended in another state."}, "notes": ["r²SCAN puts the magnetic metals Cr, Fe and Co too low in energy beside many of their compounds, so this crystal's energy above the hull may be too high."], "values": {"magnetic_order": "none", "kind_of_order_is_decided_in_this_method": true, "net_moment_μB_per_formula_unit": 0.0}, "structure": {"cell": {"a": 3.681, "c": 4.961}, "sites": [["Co", "1a", 0, 0, 0], ["Ru", "1b", 0.5, 0.5, 0], ["S", "2g", 0, 0.5, 0.2556]], "relaxed_in": "r²SCAN+rVV10", "starting_structure": "a calculated one from the Alexandria database"}, "ground_state": {"method": "r²SCAN+rVV10", "program": "dft", "energy_above_hull_meV_per_atom": 189}, "notes_on_the_results": {"notes": ["No lower state came from starting with parallel or opposed spins."]}}